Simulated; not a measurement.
{"formula": "BaSb2O6", "space_group": "P-31m", "property": "electric field gradients and quadrupole couplings", "method": {"name": "r²SCAN", "program": "dft", "known_error": "In our tests on 74 crystals, 83 quadrupole couplings of various elements lay typically 10% from the measured ones, and within 25% four times in five, though small ones can be far off."}, "notes": ["The gradients are for atoms at rest. Vzz is the tensor's principal value of largest size. A coupling is the size of eQVzz/h, for the isotope's tabulated quadrupole moment Q (Stone, IAEA, INDC(NDS)-0833, 2021).", "Spin–orbit coupling is left out, which can move the gradients at and beside Sb. In our tests it moved some heavy elements' by next to nothing, and Bi's in Bi₂Se₃ by over half.", "The remaining notes are on the crystal's structure and ground state.", "The gap in r²SCAN is typically 20 to 30% too narrow, by our tests."], "caution": "Some of these results are doubtful; see the notes after them.", "values": {"sites": {"Ba": {"Vzz_1e21_V_per_m2": -10.8, "asymmetry": 0.0, "isotope": "137Ba", "quadrupole_coupling_size_MHz": 61.4, "highest_NQR_line_MHz": 30.7}, "Sb": {"Vzz_1e21_V_per_m2": 3.18, "asymmetry": 0.0, "Vzz_axis": "along c", "isotope": "121Sb", "quadrupole_coupling_size_MHz": 41.7, "highest_NQR_line_MHz": 12.5}, "O": {"Vzz_1e21_V_per_m2": 8.39, "asymmetry": 0.97, "isotope": "17O", "quadrupole_coupling_size_MHz": 5.19, "highest_NQR_line_MHz": 1.38}}}, "structure": {"cell": {"a": 5.323, "c": 5.807}, "sites": [["Ba", "1a", 0, 0, 0], ["Sb", "2d", "1/3", "2/3", 0.5], ["O", "6k", 0.3851, 0, 0.6928]], "relaxed_in": "r²SCAN", "starting_structure": "a measured one from the Crystallography Open Database"}, "ground_state": {"method": "r²SCAN", "program": "dft", "energy_above_hull_meV_per_atom": 0, "magnetic_order": "none"}, "notes_on_the_results": {"notes": ["By Löwdin's projections, Sb's p orbital along the axis of Vzz holds 0.58 electrons, and the two across it 0.59 each on average. These counts move charge from anions to cations, so they compare only between sites with like neighbours, and to about 0.03 electron. So small an imbalance says little about the gradient.", "Where the asymmetry is near 1, Vzz's sign and axis say little.", "The remaining notes are on the crystal's structure and ground state.", "Learned potentials relaxed some other structures of this formula and put them higher, and DFT didn't calculate them, so one may still be lower."]}, "run_times": {"this_property": ["r²SCAN single point with electric field gradients (9 atoms, 7×7×7 k-mesh): 5 s on 4 vCPUs (AMD EPYC).", "r²SCAN single point (9 atoms, 7×7×7 k-mesh): 8 s on 4 vCPUs (AMD EPYC).", "Together these used 52 vCPU-seconds."]}}